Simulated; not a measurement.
{"property": "formation energy and charge levels of a defect in a 2D semiconductor or insulator", "host": "monolayer MoS₂ (2H) under 4% biaxial tension", "formula": "MoS2", "defect": "an adatom of Al", "symbol": "Al_ad", "series": ["Adatoms on monolayer MoS₂ under 4% biaxial tension, with what is put in changing", "Al_ad in monolayer MoS₂, with the biaxial strain changing"], "method": "Plane-wave PAW DFT in our DFT code, on a free-standing monolayer that repeats only in its plane, with no symmetry and no vibrations. r²SCAN+rVV10 made 95 rough relaxations in a cell of 48 sites at one k-point, from different sites, remade bonds, random moves and net spins, and from the lowest neutral shapes among 120 relaxations in a learned potential. The search had no starts from the learned potential PET-MAD. In 3,051 other cases its starts gave a neutral form over 0.1 eV (4% of a typical gap) below the other first starts' in 1.0%, and such a form of another defect in 2.4%. That test covered only neutral states. r²SCAN+rVV10 relaxed the lowest few at each charge in the main cell of 108 sites at Γ, and HSE06, which has no dispersion here, relaxed the lowest few of those, and each charge's shape at the next. r²SCAN+rVV10 also tried HSE06's lowest. rev-vdW-DF2 relaxed only r²SCAN+rVV10's lowest, or failing that HSE06's. Each of these three functionals has its own lattice, which is strained and held. Forces were brought under 0.025 eV/Å. The charges from −2 to +2 were tried. The screened hybrid is a single point on HSE06's structure. It is r²SCAN with a share of exact exchange that follows the sheet's calculated screening, from 5% at short range to 100% at long range. Spin–orbit coupling is only in the values that name it, which are single points with any moment along the normal. Each listed charge's lowest state in the main cell was tested by our DFT code's search for lower electronic states. A charged cell is corrected to a lone defect by our own form of the dielectric-slab correction (after Komsa and others, Phys. Rev. X 4, 031044), with r²SCAN+rVV10's static polarisabilities and the far atoms' potentials.", "lab_check_and_known_error": "This kind missed its lab check for levels, sites and ionisation energies, and passed it for the type of doping. The levels were measured by tunnelling in Mo and W dichalcogenides on substrates, while these sheets are free, and are themselves uncertain by 0.1 to 0.35 eV. With spin–orbit shifts added, HSE06's one-electron levels missed 21 measured depths by 0.30 eV on average (14% of the gap, against a mark of 10%), mostly by being shallower, and ordered 87% of clearly different pairs rightly. Its charge transition levels missed 12 by 0.29 eV (15%), the screened hybrid's by 0.27 (14%), and both ordered only 55% rightly. HSE06 had the measured type of doping in 24 of 26 cases, and the site, shape or spin in 10 of 14, some of them measured on thicker crystals, and two hosts' ionisation energies missed by 3% on average. Before doubtful measurements were set aside those were 25 of 29, 10 of 15 and, for three hosts, 6%. No formation energy was checked against a measurement. In r²SCAN+rVV10, and mostly in Mo and W dichalcogenides, a cell about twice as large moved formation energies and levels by 0.02 eV on average (under 1% of the mean energy or gap), though a shallow carrier's can move by 0.2. In that functional VASP repeated 49 formation energies to 0.02 eV on average (0.7% of their mean size), and 99 levels to under 0.01 eV (0.3% of the gap). In 59 cases from across this kind, a search with three times the starts found an HSE06 state that was over 0.1 eV lower (4% of a typical gap) at 10 of 195 charges, by up to 0.85 eV, though at none in a Mo or W dichalcogenide.", "definitions": "A defect counts as named while its guests stay near their sites and no other atom leaves its own by most of a bond. Other defects of the same atoms, such as swaps, weren't searched in full. Charge transition levels are thermodynamic, between the lowest shapes and spins found at each charge, and include the weakly screened energy of charging a sheet in vacuum. Of the band gaps, only the screened hybrid's and G₀W₀'s have that energy too, so a level just beyond another method's edge (a negative depth) can be inside a free sheet's gap. The screened hybrid's depths can be a few tenths of an eV too large, as its gap is mostly wider than G₀W₀'s and lacks spin–orbit coupling. A substrate or a dielectric would narrow the gap, and make donors and acceptors shallower. A carrier spreads over the cell if its mean weight on the outer half of the atoms is over 60% of that on all. A charge that is only such a carrier isn't counted, and a method that doesn't hold a charge has no value for its levels. A defect that is positive at mid-gap acts as a donor, and one that is negative as an acceptor, while a neutral one may still be a deep trap. There two charges are given where a level lies within 0.1 eV, and a neutral defect's spread carrier counts as given up. The screening length is 2π times the in-plane polarisability. One-electron levels are Kohn–Sham eigenvalues above that method's valence band, aligned by the far atoms with no charge correction. They're among the ten bands on either side of the last filled one, less those that spread over the cell. Without spin or spin–orbit coupling each holds two electrons. HSE06's solid reservoirs have r²SCAN+rVV10's cells, which are scaled to its own minimum unless they hold layers, chains or molecules. In a limit that is rich in one of the host's elements, the monolayer sets the other's, and no further compound is considered. A method in which the monolayer is unstable against its elements has no such limits. Heights count from the bent sheet, and nearest atoms are in Å from the defect's middle, with z along the normal. Moments are Hirshfeld's. A small v is a vacancy.", "notes": ["At the charge +2, r²SCAN+rVV10 didn't hold a further hole at the defect.", "At the charge -1, r²SCAN+rVV10 didn't hold a further electron at the defect.", "At the charge -2, r²SCAN+rVV10 didn't hold a further electron at the defect."], "host_values": {"lattice_constants_Å": {"HSE06": [3.276], "r²SCAN+rVV10": [3.299], "rev-vdW-DF2": [3.297]}, "bonds_in_HSE06_Å": {"Mo–S": [2.42]}, "band_gap_eV": {"HSE06": 1.29, "screened hybrid": 1.76, "r²SCAN+rVV10": 0.88, "rev-vdW-DF2": 0.9, "r²SCAN+rVV10 with spin–orbit coupling": 0.88}, "valence_band_from_the_vacuum_eV": {"HSE06": -6.16, "screened hybrid": -6.36, "r²SCAN+rVV10": -5.9, "rev-vdW-DF2": -5.94, "r²SCAN+rVV10 with spin–orbit coupling": -5.9}, "static_screening_length_in_r²SCAN+rVV10_Å": 46.4, "formation_energy_eV_per_formula_unit": {"HSE06": -2.77, "r²SCAN+rVV10": -2.63, "rev-vdW-DF2": -2.54}}, "formation_energy_when_neutral_eV": {"caution": "Some of these results are doubtful; see the notes after them.", "from fcc Al": {"HSE06": 1.39, "r²SCAN+rVV10": 1.44, "rev-vdW-DF2": 1.15}, "notes_on_the_results": {"caution": ["A carrier spreads over the cell, so this value depends on the cell's size. In r²SCAN+rVV10 it moves by +0.24 eV from Γ to the zone's boundary."]}}, "energy_released_as_the_free_neutral_atom_joins_the_sheet_eV": {"HSE06": 2.04, "r²SCAN+rVV10": 2.3, "rev-vdW-DF2": 2.2}, "charge_with_the_Fermi_level_at_mid_gap": {"HSE06": "+1", "screened hybrid": "+1", "r²SCAN+rVV10": "+1", "rev-vdW-DF2": "+1"}, "charges_stable_within_the_gap": {"HSE06": [1, 0], "screened hybrid": [1, 0]}, "charge_transition_levels": [{"transition": "(+1/0)", "caution": "Some of these results are doubtful; see the notes after them.", "from_the_vacuum_eV": {"HSE06": -5.36, "screened hybrid": -5.32, "r²SCAN+rVV10": -5.43, "rev-vdW-DF2": -5.42, "r²SCAN+rVV10 with spin–orbit coupling": -5.43}, "above_the_valence_band_eV": {"HSE06": 0.8, "screened hybrid": 1.04, "r²SCAN+rVV10": 0.47, "rev-vdW-DF2": 0.52, "r²SCAN+rVV10 with spin–orbit coupling": 0.47}, "below_the_conduction_band_eV": {"HSE06": 0.49, "screened hybrid": 0.72, "r²SCAN+rVV10": 0.41, "rev-vdW-DF2": 0.38, "r²SCAN+rVV10 with spin–orbit coupling": 0.41}, "notes_on_the_results": {"caution": ["A carrier spreads over the cell, so this is a shallow, band-like level whose depth is mostly set by the cell's size, above all in the screened hybrid. In r²SCAN+rVV10 it moves by +0.23 eV from Γ to the zone's boundary."]}}], "agreement_of_the_methods": "HSE06, r²SCAN+rVV10 and rev-vdW-DF2 agree on the sign of the formation energy from the elements, and span 0.29 eV, or 20% of the largest. HSE06, screened hybrid, r²SCAN+rVV10 and rev-vdW-DF2 agree on its charge at mid-gap. From the vacuum, the 4 functionals' (+1/0) levels span 0.11 eV, or 9% of HSE06's gap.", "states": [{"charge": 1, "method": "HSE06", "net_spin_μB": 0, "structure": "One Al lies 1.86 Å beyond the sheet's outer plane of atoms, in line with a site of Mo along the normal, with 3 S at 2.67 Å and 1 Mo at 3.36 Å.", "Bader_charges_e": ["Al +0.96"], "one_electron_levels_in_the_gap_eV": {"HSE06": [], "r²SCAN+rVV10 with spin–orbit coupling": []}, "charge_correction_eV": 0.8, "nearest_atoms": ["Al 0.00 0.00 3.40", "S 0.00 1.92 1.54", "S 1.66 -0.96 1.54", "S -1.66 -0.96 1.54", "Mo 0.00 0.00 0.04"], "next_states_found": [{"higher_by_eV": {"HSE06": 0.21}, "net_spin_μB": 0, "structure": "One Al lies 1.94 Å beyond the sheet's outer plane of atoms, in a hollow, with 3 S at 2.71 Å."}]}, {"charge": 0, "method": "HSE06", "net_spin_μB": 1, "structure": "One Al lies 1.78 Å beyond the sheet's outer plane of atoms, in line with a site of Mo along the normal, with 3 S at 2.62 Å and 1 Mo at 3.27 Å.", "largest_moments_μB": ["Mo 0.19", "Mo 0.12", "Mo 0.12", "Mo 0.12", "Mo 0.11", "Mo 0.11", "Mo 0.11"], "Bader_charges_e": ["Al +0.96"], "electrons_spread_over_the_cell": 1, "one_electron_levels_in_the_gap_eV": {"HSE06": [], "r²SCAN+rVV10 with spin–orbit coupling": []}, "nearest_atoms": ["Al 0.00 0.00 3.31", "S 0.00 1.92 1.53", "S 1.67 -0.96 1.53", "S -1.67 -0.96 1.53", "Mo 0.00 0.00 0.04"], "next_states_found": [{"higher_by_eV": {"HSE06": 0.22}, "net_spin_μB": 1, "structure": "One Al lies 1.85 Å beyond the sheet's outer plane of atoms, in a hollow, with 3 S at 2.66 Å."}]}], "lowest_neutral_shapes_of_the_search": [{"method": "r²SCAN+rVV10, roughly, in the small cell", "above_the_lowest_eV": 0.0, "net_spin_μB": 1, "structure": "One Al lies 1.71 Å beyond the sheet's outer plane of atoms, in line with a site of Mo along the normal, with 3 S at 2.58 Å and 1 Mo at 3.21 Å."}, {"method": "r²SCAN+rVV10, roughly, in the small cell", "above_the_lowest_eV": 0.22, "net_spin_μB": 1, "structure": "One Al lies 1.74 Å beyond the sheet's outer plane of atoms, in a hollow, with 3 S at 2.59 Å."}], "run_times": ["r²SCAN+rVV10 single point in our DFT code (48 atoms): 20 s on 4 vCPUs (AMD EPYC).", "r²SCAN+rVV10 rough relaxations of the search, up to eight in turn, in our DFT code, 15 runs (49 atoms): 229 to 4,348 s each on 4 vCPUs (AMD EPYC 9755).", "relaxations with a learned potential, and not DFT (49 atoms): 5 s on one shared H100.", "r²SCAN+rVV10 single point in our DFT code, 4 runs (108 to 109 atoms): 23 to 167 s each on 16 vCPUs (AMD EPYC, Intel Xeon 6975P-C).", "r²SCAN+rVV10 relaxation in our DFT code, 11 runs (109 atoms): 63 to 751 s each on 16 vCPUs (AMD EPYC 9755, Intel Xeon 6975P-C).", "HSE06 single point in our DFT code (108 atoms): 11 s on one H200.", "HSE06 relaxation in our DFT code, 4 runs (109 atoms): 11 to 17 s each on one H100.", "HSE06 search for a lower electronic state in our DFT code, 2 runs (109 atoms): 48 to 75 s each on one H100.", "r²SCAN+rVV10 search for a lower electronic state in our DFT code, 2 runs (109 atoms): 481 to 780 s each on 16 vCPUs (AMD EPYC 9755).", "screened hybrid single point in our DFT code (108 atoms): 22 s on one H200.", "screened hybrid single point with a search for a lower electronic state in our DFT code, 2 runs (109 atoms): 32 to 119 s each on one H100.", "rev-vdW-DF2 single point in our DFT code (108 atoms): 31 s on 16 vCPUs (AMD EPYC).", "rev-vdW-DF2 relaxation with a search for a lower electronic state in our DFT code, 2 runs (109 atoms): 87 to 277 s each on 16 vCPUs (AMD EPYC 9755).", "r²SCAN+rVV10 spin–orbit single point in our DFT code (108 atoms): 16 s on one H200.", "r²SCAN+rVV10 spin–orbit single point with a search for a lower electronic state in our DFT code, 2 runs (109 atoms): 18 to 90 s each on one H100."]}